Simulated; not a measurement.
{"formula": "C12H22N10O8", "space_group": "P-1", "property": "electric field gradients and quadrupole couplings", "method": {"name": "r²SCAN+rVV10", "program": "dft", "known_error": "In our tests on 74 crystals, 83 quadrupole couplings of various elements lay typically 10% from the measured ones, and within 25% four times in five, though small ones can be far off."}, "notes": ["The gradients are for atoms at rest. Vzz is the tensor's principal value of largest size. A coupling is the size of eQVzz/h, for the isotope's tabulated quadrupole moment Q (Stone, IAEA, INDC(NDS)-0833, 2021). A site's number counts its element's sites in the structure's order.", "Our tests had no ²H, and no ¹⁴N in a molecule. Where water or a CH₃, NH₃ or NH₄ group turns, a measured coupling is an average, and can be far smaller.", "The remaining notes are on the crystal's structure and ground state.", "In a crystal of molecules, the gap in r²SCAN+rVV10 was typically 35 to 45% narrower than by G₀W₀ in our tests."], "caution": "Some of these results are doubtful; see the notes after them.", "structure": {"cell": {"a": 6.305, "b": 7.412, "c": 9.514, "alpha": 99.26, "beta": 92.37, "gamma": 91.96}, "sites": [["C", "2i", 0.0187, 0.2451, 0.1467], ["C", "2i", 0.1494, 0.2843, 0.2817], ["C", "2i", 0.1704, 0.8463, 0.8433], ["C", "2i", 0.2007, 0.8754, 0.6947], ["C", "2i", 0.214, 0.3548, 0.9482], ["C", "2i", 0.2618, 0.8739, 0.9833], ["H", "2i", -0.0075, 0.7362, 0.5259], ["H", "2i", 0.0974, 0.0665, 0.3907], ["H", "2i", 0.1658, 0.4286, 0.3274], ["H", "2i", 0.1534, 0.4367, 0.8714], ["H", "2i", 0.1752, 0.814, 0.2655], ["H", "2i", 0.2369, 1.016, 0.6803], ["H", "2i", 0.3063, 0.2273, 0.2759], ["H", "2i", 0.3117, 0.2489, 0.8942], ["H", "2i", 0.3094, 0.441, 0.0329], ["H", "2i", 0.3186, 0.7872, 0.642], ["H", "2i", 0.3389, 0.824, 0.3933], ["O", "2i", 0.1833, 0.4564, 0.6061], ["O", "2i", 0.1914, 0.8509, 0.3692], ["O", "2i", 0.4034, 0.2382, 0.5578], ["O", "2i", 0.4842, 0.4678, 0.7272], ["N", "2i", 0.0172, 0.1839, 0.3757], ["N", "2i", 0.0369, 0.2724, 0.0109], ["N", "2i", 0.1328, 0.7997, 0.0707], ["N", "2i", 0.3582, 0.3893, 0.6312], ["N", "2i", 0.4451, 0.9655, 0.0444]], "relaxed_in": "r²SCAN+rVV10", "starting_structure": "a measured one from the Crystallography Open Database"}, "values": {"sites": {"C1": {"Vzz_1e21_V_per_m2": -2.24, "asymmetry": 0.07}, "C2": {"Vzz_1e21_V_per_m2": 3.79, "asymmetry": 0.47}, "C3": {"Vzz_1e21_V_per_m2": 1.22, "asymmetry": 0.78}, "C4": {"Vzz_1e21_V_per_m2": 3.93, "asymmetry": 0.39}, "C5": {"Vzz_1e21_V_per_m2": 3.93, "asymmetry": 0.05}, "C6": {"Vzz_1e21_V_per_m2": -0.54, "asymmetry": 0.83}, "H1": {"Vzz_1e21_V_per_m2": 2.86, "asymmetry": 0.02, "isotope": "2H", "quadrupole_coupling_size_MHz": 0.198, "highest_NQR_line_MHz": 0.149}, "H2": {"Vzz_1e21_V_per_m2": 2.12, "asymmetry": 0.04, "isotope": "2H", "quadrupole_coupling_size_MHz": 0.146, "highest_NQR_line_MHz": 0.111}, "H3": {"Vzz_1e21_V_per_m2": 2.67, "asymmetry": 0.06, "isotope": "2H", "quadrupole_coupling_size_MHz": 0.185, "highest_NQR_line_MHz": 0.142}, "H4": {"Vzz_1e21_V_per_m2": 2.74, "asymmetry": 0.07, "isotope": "2H", "quadrupole_coupling_size_MHz": 0.189, "highest_NQR_line_MHz": 0.145}, "H5": {"Vzz_1e21_V_per_m2": 3.38, "asymmetry": 0.12, "isotope": "2H", "quadrupole_coupling_size_MHz": 0.234, "highest_NQR_line_MHz": 0.182}, "H6": {"Vzz_1e21_V_per_m2": 2.66, "asymmetry": 0.07, "isotope": "2H", "quadrupole_coupling_size_MHz": 0.184, "highest_NQR_line_MHz": 0.141}, "H7": {"Vzz_1e21_V_per_m2": 2.71, "asymmetry": 0.07, "isotope": "2H", "quadrupole_coupling_size_MHz": 0.188, "highest_NQR_line_MHz": 0.144}, "H8": {"Vzz_1e21_V_per_m2": 2.69, "asymmetry": 0.07, "isotope": "2H", "quadrupole_coupling_size_MHz": 0.186, "highest_NQR_line_MHz": 0.142}, "H9": {"Vzz_1e21_V_per_m2": 2.7, "asymmetry": 0.1, "isotope": "2H", "quadrupole_coupling_size_MHz": 0.187, "highest_NQR_line_MHz": 0.145}, "H10": {"Vzz_1e21_V_per_m2": 2.67, "asymmetry": 0.08, "isotope": "2H", "quadrupole_coupling_size_MHz": 0.184, "highest_NQR_line_MHz": 0.142}, "H11": {"Vzz_1e21_V_per_m2": 3.31, "asymmetry": 0.13, "isotope": "2H", "quadrupole_coupling_size_MHz": 0.229, "highest_NQR_line_MHz": 0.179}, "O1": {"Vzz_1e21_V_per_m2": 21.5, "asymmetry": 0.85, "isotope": "17O", "quadrupole_coupling_size_MHz": 13.3, "highest_NQR_line_MHz": 3.62}, "O2": {"Vzz_1e21_V_per_m2": -12.5, "asymmetry": 0.81, "isotope": "17O", "quadrupole_coupling_size_MHz": 7.73, "highest_NQR_line_MHz": 2.11}, "O3": {"Vzz_1e21_V_per_m2": 21.9, "asymmetry": 0.73, "isotope": "17O", "quadrupole_coupling_size_MHz": 13.6, "highest_NQR_line_MHz": 3.76}, "O4": {"Vzz_1e21_V_per_m2": 21.1, "asymmetry": 0.95, "isotope": "17O", "quadrupole_coupling_size_MHz": 13.1, "highest_NQR_line_MHz": 3.48}, "N1": {"Vzz_1e21_V_per_m2": 3.94, "asymmetry": 0.78, "Vzz_axis": "at 90° to the line to its nearest atom, an H", "isotope": "14N", "quadrupole_coupling_size_MHz": 1.95, "highest_NQR_line_MHz": 1.84}, "N2": {"Vzz_1e21_V_per_m2": -6.46, "asymmetry": 0.57, "Vzz_axis": "at 89° to its shortest bond (to N)", "isotope": "14N", "quadrupole_coupling_size_MHz": 3.19, "highest_NQR_line_MHz": 2.85}, "N3": {"Vzz_1e21_V_per_m2": 7.79, "asymmetry": 0.92, "Vzz_axis": "at 21° to its shortest bond (to N)", "isotope": "14N", "quadrupole_coupling_size_MHz": 3.85, "highest_NQR_line_MHz": 3.78}, "N4": {"Vzz_1e21_V_per_m2": 0.28, "asymmetry": 0.66, "Vzz_axis": "at 72° to its shortest bond (to O)", "isotope": "14N", "quadrupole_coupling_size_MHz": 0.14, "highest_NQR_line_MHz": 0.128}, "N5": {"Vzz_1e21_V_per_m2": -10.4, "asymmetry": 0.22, "Vzz_axis": "at 60° to its shortest bond (to N)", "isotope": "14N", "quadrupole_coupling_size_MHz": 5.15, "highest_NQR_line_MHz": 4.15}}}, "ground_state": {"method": "r²SCAN+rVV10", "program": "dft", "energy_above_hull_meV_per_atom": 373, "magnetic_order": "none"}, "notes_on_the_results": {"notes": ["By Löwdin's projections, N2's p orbital along the axis of Vzz holds 1.45 electrons, and the two across it 1.14 each on average; N3's p orbital along the axis of Vzz holds 0.99 electrons, and the two across it 1.40 each on average; N5's p orbital along the axis of Vzz holds 1.56 electrons, and the two across it 1.07 each on average. These counts move charge from anions to cations, so they compare only between sites with like neighbours, and to about 0.03 electron. In our tests such counts followed large changes of a gradient, but not always those of about 10%.", "Where the asymmetry is near 1, Vzz's sign and axis say little.", "The remaining notes are on the crystal's structure and ground state.", "Its volume ends 5% smaller than in the measured structure from which it began. The calculation leaves out thermal and zero-point expansion."]}, "run_times": {"this_property": ["r²SCAN+rVV10 single point with electric field gradients (52 atoms, 90 k-points): 15 s on 16 vCPUs (AMD EPYC).", "r²SCAN+rVV10 single point (52 atoms, 90 k-points): 28 s on 16 vCPUs (AMD EPYC).", "Together these used 11 vCPU-minutes."]}}